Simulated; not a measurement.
{"formula": "PdPt3Zn", "space_group": "P2_1/m", "property": "plasma frequency and Fermi velocity", "method": {"name": "r²SCAN", "program": "The DFT code and BoltzTraP2 26.3.1", "known_error": "In our tests on 28 metals, its plasma frequencies missed the measured ones by 13% in the median and were mostly too high, most of all in the magnets Fe and FeSn, at 1.7 and 2.6 times the measured."}, "notes": ["BoltzTraP2 interpolated the bands from 16218 irreducible k-points. The sums over the Fermi surface are at 300 K, without spin–orbit coupling. The plasma frequency is Drude's, unscreened. All electrons are taken to have one mean free path λ, which isn't calculated. Correlations that make electrons heavier are left out."], "values": {"plasma_frequency_eV": 2.96, "rms_fermi_velocity_1e5_m_per_s": 2.11, "resistivity_times_mean_free_path_1e-16_ohm_m2": 13.9, "lowest_plasma_frequency_eV": 2.61, "highest_plasma_frequency_eV": 3.28, "resistivity_times_mean_free_path_along_best_axis_1e-16_ohm_m2": 11.3, "resistivity_times_mean_free_path_along_worst_axis_1e-16_ohm_m2": 19.1}, "structure": {"cell": {"a": 4.748, "b": 4.585, "c": 7.214, "beta": 107.83}, "sites": [["Pd", "2e", 0.2384, 0.25, 0.2921], ["Pt", "2e", 0.4266, 0.25, 0.7014], ["Pt", "2e", 0.6481, 0.25, 0.0887], ["Pt", "2e", 0.8305, 0.25, 0.49], ["Zn", "2e", 0.0284, 0.25, 0.8863]], "relaxed_in": "r²SCAN", "starting_structure": "a calculated one from the Alexandria database"}, "ground_state": {"method": "r²SCAN", "program": "dft", "energy_above_hull_meV_per_atom": 100, "magnetic_order": "none"}, "notes_on_the_results": {"notes": ["The plasma frequency is 3.28 eV along b, 2.96 at 19° from the normal to the ab plane and 2.61 at 19° from a, with a root mean square of 2.96. On their own k-mesh, these sums have 1.13 states per eV and atom at the Fermi level.", "The resistivity times λ is 11.3 × 10⁻¹⁶ Ω m² along b, 13.2 at 19° from the normal to the ab plane and 19.1 at 19° from a, with a harmonic mean of 13.9."]}, "run_times": {"this_property": ["r²SCAN single point with band energies, 33 runs (10 atoms, 288 k-points): from 10 s (bands at 144 k-points) to 1.7 min (bands at 1,081 k-points) on 16 vCPUs, summing to 17 min.", "BoltzTraP2, band interpolation and Boltzmann transport, 4 runs (10 atoms, 9 bands): from 7 s (144 irreducible k-points) to 51 s (2,768 irreducible k-points) on 4 vCPUs (Intel Xeon), summing to 75 s.", "BoltzTraP2, band interpolation and Boltzmann transport, 2 runs (10 atoms, 9 bands): 2.5 min (7,729 irreducible k-points) and 18 min (16,218 irreducible k-points) on 32 vCPUs.", "Together these used 15 vCPU-hours."]}}